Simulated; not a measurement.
{"formula": "Li2CaNpBr8", "space_group": "P-1", "property": "band gap", "method": {"name": "HSE06, without phonons or spin–orbit coupling", "program": "our DFT code", "known_error": "We have no test on such magnets, and in our tests on four magnetic dioxides of actinides HSE06 missed the measured gap by 0.3 eV on average."}, "notes": ["The least direct gap is taken within one spin.", "Spin–orbit coupling, which is left out, splits a partly filled f shell, and may change this gap markedly.", "Coordinates of k are in the reciprocal axes of the conventional cell.", "The remaining notes are on the crystal's structure and ground state.", "A partly filled 5f shell has several states in r²SCAN, and a calculation can end in one that is up to 0.1 eV per atom above the lowest, with another gap and another ranking of the magnetic orders.", "The ground state's moments on neptunium are the spins alone, without the orbital moments that spin–orbit coupling brings. The real moments on neptunium, and their order, may be quite different, or they may vanish.", "r²SCAN puts the filled 5f levels of neptunium too high and the empty ones too low, so the real gap may be much wider than r²SCAN's, as it was by 1.5 to 2 eV in our tests of three dioxides.", "r²SCAN+rVV10 can choose the wrong magnetic order, or give one to a crystal that really has none."], "caution": "The crystal's structure or ground state is in some doubt; see the notes after the results.", "structure": {"cell": {"a": 6.785, "b": 6.851, "c": 8.479, "alpha": 72.98, "beta": 89.7, "gamma": 77.85}, "sites": [["Li", "2i", 0.4553, 0.3526, 0.1746], ["Ca", "1a", 0, 0, 0], ["Np", "1b", 0, 0, 0.5], ["Br", "2i", 0.099, 0.2607, 0.1978], ["Br", "2i", 0.1225, 0.2325, 0.682], ["Br", "2i", 0.3779, 0.7518, 0.539], ["Br", "2i", 0.394, 0.7427, 0.0669]], "relaxed_in": "r²SCAN+rVV10", "starting_structure": "a calculated one from the Alexandria database"}, "values": {"band_gap_eV": 2.86, "gap_type": "between opposite spins", "valence_top_at": "Γ", "conduction_bottom_at": "zone-boundary point k = (0, 0.5, 0.5)", "least_direct_gap_eV": 2.9, "least_direct_gap_at": "zone-boundary point k = (0, 0, 0.5)", "band_gap_with_spin_orbit_eV": null}, "ground_state": {"method": "r²SCAN+rVV10", "program": "our DFT code", "energy_above_hull_meV_per_atom": 42, "band_gap_eV": 1.59, "band_gap_with_spin_orbit_eV": 1.52, "magnetic_order": "ferromagnetic", "kind_of_order_is_decided_in_this_method": false}, "repeats": [{"of": "relaxation and ground state", "report": ["Where the record gives no value, any figure that this repeat has for it isn't a value either.", "VASP relaxed Li₂CaNpBr₈ again in r²SCAN+rVV10, from our DFT code's structure but with its own starting spins, with VASP's own PAW files and energies of the elements. Our DFT code's values are in brackets.", "It has space group P-1, with a = 6.795 Å (6.785 Å), b = 6.855 Å (6.851 Å), c = 8.473 Å (8.479 Å), α = 72.90° (72.98°), β = 89.65° (89.70°), γ = 77.87° (77.85°), and no atom shifted by more than 0.010 Å within the cell.", "Formation energy: −1.820 eV per atom (−1.805).", "Volume: 30.68 Å³ per atom (30.65).", "Net moment: 0.00 μB per formula unit (3.00).", "Largest site moment: 2.96 μB (2.96).", "Magnetism: undecided, since the orders that were compared may have ended in different structures or states. The results here are for the one that ends lowest, which is antiferromagnetic, with no net moment. Spins are opposed in all of the Np–Np pairs at 6.80 Å and in all at 6.85 Å. The spins form alternating (111) layers, 4.8 Å apart. The moments within atomic spheres, whose radii are about 0.4 of each atom's shortest bond and so grow with it, are Np ±2.96, Br3 ±0.03 μB. With these spins parallel, the net moment is 3.00 μB per formula unit, which counts the spin outside the spheres too.", "This is the lowest state found from nine collinear starts. On the structure relaxed from parallel spins, rougher runs with fewer k-points give the states these energies in meV per Np, by the share of Np–Np pairs that are opposed: this order (all at 6.79 Å, all at 6.84 Å and all at 8.51 Å), −4.2; none at 6.79 Å, all at 6.84 Å and all at 8.51 Å, −0.7; all at 6.79 Å, all at 6.84 Å and none at 8.51 Å, −0.5; all at 6.79 Å, none at 6.84 Å and all at 8.51 Å, −0.5; parallel, 0. With each relaxed and with the full k-points, this state lies 135 meV per Np below parallel spins. The list leaves out further states, from −0.4 up.", "The spins lie far apart for so large a coupling. So the final difference probably comes from a distortion or a state that only one of them reached, and isn't counted as a coupling of the spins.", "VASP gave no result for the bands, so that hasn't been repeated."], "run_times": {"this_calculation": ["The learned potential PET-OMat, finite-difference Hessian to precondition DFT's relaxation, 2 runs: 10 s (12 atoms) and 12 s (24 atoms) on 4 vCPUs."]}}], "notes_on_the_results": {"notes": ["The valence top is in the minority spin, and the conduction bottom in the other.", "HSE06 with spin–orbit coupling isn't set up here for magnets. The change that the coupling makes in r²SCAN+rVV10 would leave a gap of 2.79 eV, but what it does to this partly filled shell there needn't hold in HSE06.", "The remaining notes are on the crystal's structure and ground state.", "The magnetic order is undecided, since the lowest states are too close to rank with confidence.", "The gap depends on the order: in r²SCAN+rVV10 and on the same k-points, another state, with opposed spins and no net moment, has a gap that is 0.08 eV wider."]}, "run_times": {"this_property": ["Our DFT code, HSE06 single point with band energies, 2 runs (12 atoms, 18 k-points, bands at 8 k-points, spin-polarised): 6.1 to 6.4 min each on 16 vCPUs (Intel Xeon).", "Our DFT code, PBEsol+U single point, 2 runs (12 atoms, 12 k-points, spin-polarised): 28 s to 2.4 min each on 4 vCPUs (Intel Xeon).", "Our DFT code, PBEsol+U search for the lowest filling of the orbitals (12 atoms, 12 k-points, spin-polarised, light settings): 4.0 min on 4 vCPUs (Intel Xeon).", "Together these used 3.8 vCPU-hours."]}}